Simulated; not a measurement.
{"material": "ZrC on α-Ga₂O₃(0001)", "family": "contacts to zinc oxide and gallium oxide", "design": {"semiconductor": "alpha-Ga2O3", "face": "(0001)", "contact": "ZrC"}, "name": "ZrC on α-Ga₂O₃(0001)", "semiconductor": "alpha-Ga2O3", "semiconductor_face": "(0001)", "contact": "ZrC", "contact_structure": "rock salt", "contact_space_group": "Fm-3m", "spin": "none, so any magnetic order is left out", "terminating_element": null, "segregated_element": null, "method": "Periodic cells of alternating semiconductor and contact, each with two interfaces and its own orientation of the contact, which takes the strain. The learned potential PET-MAD chose each cell's endings and arrangement. Our DFT code then relaxed all but the semiconductor's middle in r²SCAN (PAW, 480 eV). A barrier joins r²SCAN's Fermi level to the bulk's HSE06 band edges through the electrostatic potential in that middle, with spin–orbit coupling in the valence edge. It and the interface energy are means of the cell's two interfaces. The interface energy is against the bulk semiconductor and the strained contact, whose strain energy is the learned potential's, at the chemical potentials given, which are in the middle of any range that is left free, and against the pure element for any added atoms. That with no reservoir has each cell at the potentials that favour it least, of those that the two crystals allow. A relaxation has settled once its forces are under 0.12 eV/Å and the next step promises under 0.03 eV, or once they are under 0.35 eV/Å and two steps have gained under 0.03 eV.", "check_against_measurements": {"summary": "This method failed its comparison with measurements on such contacts. Against published electron barriers of 28 contacts on ZnO and β-Ga₂O₃, it was 0.57 eV off (root mean square), and 0.28 eV too low on average. The difference between two contacts was 0.75 eV off, which is worse than the 0.25 eV of predicting none, as it makes barriers vary with the metal far more than measured ones do. Compounds and interface energies are unchecked. That comparison came before the search was made to favour stoichiometric faces, and a rerun of most of its cases was still worse than predicting none. The calculated gaps of ZnO and β-Ga₂O₃ are only 2.50 and 4.19 eV, against a measured 3.35 (as quoted in Allen's thesis, University of Canterbury, 2008) and 4.88 (as quoted by Mock et al., Physical Review B 96, 245205, 2017), so hole barriers are probably too low. So these values are this method's, and aren't known to be a real contact's.", "properties": {}}, "notes": ["every interface is clean and at 0 K; the search lets the outer 3 to 4 Å of each crystal mix, which for a reactive metal can take up most or all of the contact, as that may be only 11 Å thick", "the search is short and can miss the lowest arrangement, and the barriers have no image lowering or band bending", "the k-mesh is shifted to leave out the zone's centre, so states at a band's very edge aren't sampled; a negative barrier means that the Fermi level lies in the band, and its size is rough", "VASP supplied the band edges' small steps from the k-mesh to the true extrema, and the spin–orbit shift", "in choosing the cells, any more or less O than a stoichiometric face has was priced at whichever end of the semiconductor's range of chemical potentials favours it least"], "caution": "Some of these results are doubtful; see the notes after them.", "electron_barrier_eV": -0.25, "hole_barrier_eV": 4.88, "hse06_band_gap_eV": 4.62, "interface_energy_J_per_m2": -2.38, "interface_energy_with_no_reservoir_J_per_m2": 0.26, "values_are": "means over the cells", "cells_without_a_result": 0, "barrier_standard_error_eV": 0.36, "barrier_standard_error_is": "from the difference between a cell's two interfaces", "chemical_potentials_against_the_elements_eV": {"Ga": -2.59, "O": -1.72, "Zr": -1.07, "C": -1.07}, "cells": [{"contact_face": "(111)", "contact_strains_percent": [-2.1, -2.1], "area_angstrom2": 64.5, "formula": "C28Ga58O94Zr35", "electron_barrier_eV": -0.57, "hole_barrier_eV": 5.19, "interface_energy_J_per_m2": -2.12, "rough_electron_barriers_at_the_semiconductors_upper_and_lower_faces_from_the_field_in_its_middle_eV": [0.13, -1.27], "depth_of_the_deepest_atom_whose_bonding_differs_from_the_bulks_angstrom": 4.0, "k_mesh": [4, 4, 1], "largest_force_eV_per_angstrom": 0.059, "relaxation_settled": true, "thickest_mixed_layer_angstrom": 0.0, "contact_atoms": 63, "contact_atoms_over_3.6_angstrom_from_the_semiconductors": 35, "structure_from_the_learned_potential": {"lattice_angstrom": [[0.0, 8.633, 0.0], [-7.476, -4.317, 0.0], [-1.425, -1.647, 36.628]], "species": ["Zr", "Zr", "Zr", "Zr", "Zr", "Zr", "Zr", "C", "C", "C", "C", "C", "C", "C", "Zr", "Zr", "Zr", "Zr", "Zr", "Zr", "Zr", "O", "O", "O", "O", "O", "O", "O", "Ga", "Ga", "Ga", "Ga", "Ga", "O", "O", "O", "O", "O", "O", "O", "O", "O", "Ga", "Ga", "Ga", "Ga", "Ga", "Ga", "O", "O", "O", "O", "O", "O", "O", "O", "O", "Ga", "Ga", "Ga", "Ga", "Ga", "Ga", "O", "O", "O", "O", "O", "O", "O", "O", "O", "Ga", "Ga", "Ga", "Ga", "Ga", "Ga", "O", "O", "O", "O", "O", "O", "O", "O", "O", "Ga", "Ga", "Ga", "Ga", "Ga", "Ga", "O", "O", "O", "O", "O", "O", "O", "O", "O", "Ga", "Ga", "Ga", "Ga", "Ga", "Ga", "O", "O", "O", "O", "O", "O", "O", "O", "O", "Ga", "Ga", "Ga", "Ga", "Ga", "Ga", "O", "O", "O", "O", "O", "O", "O", "O", "O", "Ga", "Ga", "Ga", "Ga", "Ga", "Ga", "O", "O", "O", "O", "O", "O", "O", "O", "O", "Ga", "Ga", "Ga", "Ga", "Ga", "Ga", "O", "O", "O", "O", "O", "O", "O", "O", "O", "Ga", "Ga", "Ga", "Ga", "Ga", "O", "O", "O", "O", "O", "O", "Zr", "Zr", "Zr", "Zr", "Zr", "Zr", "Zr", "C", "C", "C", "C", "C", "C", "C", "Zr", "Zr", "Zr", "Zr", "Zr", "Zr", "Zr", "C", "C", "C", "C", "C", "C", "C", "Zr", "Zr", "Zr", "Zr", "Zr", "Zr", "Zr", "C", "C", "C", "C", "C", "C", "C"], "cartesian_positions_angstrom": [[-6.037, 0.197, -15.711], [-1.799, 5.135, -15.714], [-7.117, 3.312, -15.714], [-4.984, -2.873, -15.668], [-3.903, 2.675, -15.658], [-2.854, -0.394, -15.658], [-0.721, 2.047, -15.657], [-1.45, 7.044, -14.268], [-0.387, 3.861, -14.269], [-5.64, 2.055, -14.268], [-4.617, -1.015, -14.173], [-3.559, 4.51, -14.174], [-6.778, -3.485, -14.172], [-2.492, 1.442, -14.099], [-0.002, 5.758, -13.19], [-3.162, 6.359, -12.973], [-5.378, 3.879, -12.972], [-6.418, -1.595, -12.971], [-4.319, 0.834, -12.914], [-2.108, 3.328, -12.916], [-1.052, 0.163, -12.914], [-4.985, -2.877, -11.773], [-7.138, 3.068, -11.755], [-6.241, 0.333, -11.753], [-1.58, 5.24, -11.754], [-2.713, -0.582, -11.598], [-4.138, 2.642, -11.597], [-0.632, 2.264, -11.598], [-7.48, 1.44, -10.472], [-4.986, 5.756, -9.948], [-2.448, -1.078, -9.806], [-4.699, 2.66, -9.804], [-0.337, 2.74, -9.805], [-3.275, 5.904, -9.336], [-5.717, 4.202, -9.337], [-5.969, -1.47, -9.336], [-0.748, 7.082, -9.174], [-5.959, 1.423, -9.173], [-0.776, 4.449, -9.173], [-3.088, 2.885, -8.999], [-3.449, 0.204, -9.0], [-0.948, 1.233, -9.0], [-7.306, 4.279, -8.242], [-5.108, -0.132, -8.244], [-2.548, 4.49, -8.24], [-2.494, 1.441, -7.766], [-7.477, 1.44, -7.65], [-4.988, -2.874, -6.311], [-6.7, 2.996, -6.866], [-1.736, 5.653, -6.866], [-6.518, -0.012, -6.866], [-1.511, -0.008, -6.797], [-1.731, 3.014, -6.795], [-4.236, 1.315, -6.795], [-4.197, -1.303, -6.824], [-4.017, 4.291, -6.82], [-6.743, -2.982, -6.824], [-0.056, 2.904, -5.96], [-2.443, -1.404, -5.959], [-4.98, 2.82, -5.959], [-4.92, 0.078, -5.379], [-7.575, -4.3, -5.377], [-2.459, 4.224, -5.374], [-3.229, -0.146, -4.515], [-0.752, 1.594, -4.515], [-3.496, 2.87, -4.514], [-5.746, 4.298, -4.7], [-3.338, 5.825, -4.696], [-5.862, -1.492, -4.705], [-0.724, 4.192, -4.538], [-5.761, 1.591, -4.538], [-0.989, 7.166, -4.537], [-2.492, 1.439, -3.657], [-4.984, -2.878, -3.657], [0.0, 5.755, -3.657], [0.0, 2.878, -3.064], [-2.492, -1.439, -3.064], [-4.984, 2.878, -3.064], [-6.72, 0.128, -2.24], [-1.736, 2.75, -2.24], [-6.498, -2.878, -2.24], [-1.736, 0.128, -2.24], [-4.228, -1.567, -2.24], [-1.513, 5.755, -2.24], [-4.228, 4.445, -2.24], [-6.72, 2.75, -2.24], [-4.005, 1.439, -2.24], [-4.984, 0.0, -1.417], [-7.476, -4.316, -1.417], [-2.492, 4.316, -1.417], [-2.492, 1.439, -0.823], [-4.984, 5.755, -0.823], [-7.476, 1.439, -0.823], [-0.757, 1.311, 0.0], [-5.741, -1.311, 0.0], [-0.979, 4.316, 0.0], [-3.249, 5.627, 0.0], [-0.757, 7.322, 0.0], [-3.471, 0.0, 0.0], [-5.741, 1.311, 0.0], [-3.249, 3.006, 0.0], [-5.963, 4.316, 0.0], [0.0, 2.878, 0.823], [-2.492, -1.439, 0.823], [-4.984, 2.878, 0.823], [-4.984, 0.0, 1.417], [-7.476, -4.316, 1.417], [-2.492, 4.316, 1.417], [-4.228, 1.567, 2.24], [-6.72, -0.128, 2.24], [-4.005, -1.439, 2.24], [-6.72, -2.75, 2.24], [-1.736, -0.128, 2.24], [-6.498, 2.878, 2.24], [-1.736, 5.884, 2.24], [-4.228, 4.188, 2.24], [-1.513, 2.878, 2.24], [-2.492, 1.439, 3.064], [-4.984, -2.878, 3.064], [0.0, 5.755, 3.064], [0.0, 2.878, 3.657], [-2.492, -1.439, 3.657], [-4.984, 2.878, 3.657], [-5.74, -1.571, 4.525], [-3.242, 0.116, 4.52], [-5.958, 1.443, 4.506], [-0.77, 7.067, 4.519], [-5.739, 4.44, 4.507], [-0.981, 1.44, 4.525], [-3.254, 2.751, 4.506], [-0.754, 4.448, 4.525], [-3.462, 5.768, 4.52], [-4.975, 0.012, 5.296], [-7.471, -4.33, 5.295], [-2.506, 4.319, 5.294], [-2.519, 1.456, 5.886], [-4.984, -2.91, 5.886], [0.03, 5.772, 5.886], [-1.727, 3.032, 6.746], [-6.478, -0.02, 6.747], [-6.744, -3.011, 6.749], [-4.016, 4.347, 6.784], [-6.738, 2.981, 6.784], [-4.193, 1.306, 6.786], [-1.695, 5.644, 6.805], [-4.231, -1.351, 6.805], [-1.545, 0.024, 6.804], [-7.477, -1.438, 7.447], [-2.491, 7.194, 7.525], [-4.983, 2.877, 7.696], [-2.38, 4.356, 8.128], [-0.088, 0.076, 8.129], [-5.004, -0.117, 8.13], [-3.45, 3.121, 9.0], [-5.959, 4.083, 8.999], [-5.539, 1.428, 8.999], [-0.587, 4.311, 9.052], [-0.945, 1.649, 9.056], [-5.935, -1.646, 9.059], [-3.205, 5.876, 9.085], [-0.989, 7.234, 9.086], [-3.273, -0.159, 9.086], [-4.934, 5.42, 9.635], [-2.802, 1.566, 9.635], [-7.208, 1.647, 9.637], [-7.475, -1.438, 10.261], [-2.49, 7.195, 10.41], [-3.386, 1.623, 11.438], [-4.692, 4.885, 11.439], [-6.863, 2.122, 11.44], [-1.289, 3.928, 11.594], [-5.914, -0.846, 11.598], [-0.262, 1.23, 11.597], [-3.172, 3.513, 12.697], [-5.339, 0.994, 12.699], [-6.436, 4.13, 12.7], [-4.335, -2.052, 12.791], [-2.099, 0.466, 12.791], [-1.036, 5.906, 12.793], [0.003, 2.878, 12.997], [-4.98, 2.877, 13.911], [-2.858, 5.336, 13.984], [-3.913, -0.192, 13.984], [-0.697, 7.802, 13.985], [-6.013, -2.718, 14.073], [-1.834, 2.25, 14.072], [-7.099, 0.465, 14.074], [-3.574, 1.645, 15.46], [-4.62, 4.714, 15.461], [-6.755, 2.274, 15.461], [-2.491, -1.439, 15.458], [-5.676, -0.81, 15.519], [-0.354, 1.005, 15.52], [-1.443, 4.121, 15.518], [0.002, 2.878, 16.836], [-1.067, 5.968, 16.819], [-3.202, 3.488, 16.828], [-5.343, 1.03, 16.829], [-2.141, 0.405, 16.82], [-4.266, -2.061, 16.82], [-6.404, 4.114, 16.83], [-2.852, 5.346, 18.213], [-3.914, -0.205, 18.217], [-6.048, -2.672, 18.218], [-0.712, 7.811, 18.215], [-4.985, 2.878, 18.212], [-7.12, 0.417, 18.216], [-1.78, 2.256, 18.216], [-1.425, 4.11, 19.598], [-2.496, -1.443, 19.604], [-4.635, 4.734, 19.612], [-6.756, 2.266, 19.612], [-3.556, 1.641, 19.606], [-5.698, -0.817, 19.607], [-0.357, 1.017, 19.613]]}, "structure_relaxed_in_r2scan": {"lattice_angstrom": [[0.0, 8.633, 0.0], [-7.476, -4.317, 0.0], [-1.42, -1.664, 36.587]], "species": ["Zr", "Zr", "Zr", "Zr", "Zr", "Zr", "Zr", "C", "C", "C", "C", "C", "C", "C", "Zr", "Zr", "Zr", "Zr", "Zr", "Zr", "Zr", "O", "O", "O", "O", "O", "O", "O", "Ga", "Ga", "Ga", "Ga", "Ga", "O", "O", "O", "O", "O", "O", "O", "O", "O", "Ga", "Ga", "Ga", "Ga", "Ga", "Ga", "O", "O", "O", "O", "O", "O", "O", "O", "O", "Ga", "Ga", "Ga", "Ga", "Ga", "Ga", "O", "O", "O", "O", "O", "O", "O", "O", "O", "Ga", "Ga", "Ga", "Ga", "Ga", "Ga", "O", "O", "O", "O", "O", "O", "O", "O", "O", "Ga", "Ga", "Ga", "Ga", "Ga", "Ga", "O", "O", "O", "O", "O", "O", "O", "O", "O", "Ga", "Ga", "Ga", "Ga", "Ga", "Ga", "O", "O", "O", "O", "O", "O", "O", "O", "O", "Ga", "Ga", "Ga", "Ga", "Ga", "Ga", "O", "O", "O", "O", "O", "O", "O", "O", "O", "Ga", "Ga", "Ga", "Ga", "Ga", "Ga", "O", "O", "O", "O", "O", "O", "O", "O", "O", "Ga", "Ga", "Ga", "Ga", "Ga", "Ga", "O", "O", "O", "O", "O", "O", "O", "O", "O", "Ga", "Ga", "Ga", "Ga", "Ga", "O", "O", "O", "O", "O", "O", "Zr", "Zr", "Zr", "Zr", "Zr", "Zr", "Zr", "C", "C", "C", "C", "C", "C", "C", "Zr", "Zr", "Zr", "Zr", "Zr", "Zr", "Zr", "C", "C", "C", "C", "C", "C", "C", "Zr", "Zr", "Zr", "Zr", "Zr", "Zr", "Zr", "C", "C", "C", "C", "C", "C", "C"], "cartesian_positions_angstrom": [[-6.044, 0.205, -15.727], [-1.8, 5.144, -15.725], [-7.122, 3.313, -15.725], [-4.99, -2.871, -15.679], [-3.904, 2.678, -15.675], [-2.858, -0.392, -15.676], [-0.721, 2.051, -15.672], [-1.447, 7.041, -14.256], [-0.388, 3.865, -14.254], [-5.646, 2.055, -14.252], [-4.619, -1.012, -14.169], [-3.557, 4.51, -14.173], [-6.779, -3.487, -14.173], [-2.496, 1.442, -14.109], [-0.002, 5.762, -13.206], [-3.164, 6.364, -12.996], [-5.376, 3.884, -12.994], [-6.419, -1.596, -12.993], [-4.32, 0.84, -12.939], [-2.105, 3.331, -12.94], [-1.057, 0.169, -12.936], [-4.983, -2.879, -11.769], [-7.128, 3.051, -11.736], [-6.255, 0.325, -11.74], [-1.574, 5.246, -11.74], [-2.717, -0.591, -11.595], [-4.135, 2.649, -11.596], [-0.624, 2.249, -11.598], [-7.477, 1.437, -10.512], [-4.983, 5.754, -9.961], [-2.445, -1.091, -9.828], [-4.705, 2.662, -9.829], [-0.327, 2.741, -9.831], [-3.285, 5.91, -9.308], [-5.7, 4.205, -9.31], [-5.969, -1.485, -9.312], [-0.745, 7.079, -9.162], [-5.956, 1.421, -9.164], [-0.774, 4.445, -9.166], [-3.118, 2.876, -8.96], [-3.424, 0.177, -8.96], [-0.933, 1.262, -8.959], [-7.301, 4.271, -8.267], [-5.112, -0.13, -8.27], [-2.539, 4.49, -8.267], [-2.492, 1.439, -7.761], [-7.476, 1.44, -7.675], [-4.982, -2.876, -6.359], [-6.709, 2.999, -6.856], [-1.733, 5.64, -6.857], [-6.508, -0.005, -6.858], [-1.516, -0.001, -6.762], [-1.731, 3.004, -6.763], [-4.226, 1.316, -6.762], [-4.2, -1.293, -6.786], [-4.004, 4.286, -6.784], [-6.745, -2.991, -6.784], [-0.048, 2.916, -5.961], [-2.434, -1.416, -5.961], [-4.992, 2.817, -5.96], [-4.918, 0.074, -5.377], [-7.572, -4.296, -5.375], [-2.461, 4.222, -5.375], [-3.232, -0.147, -4.485], [-0.749, 1.59, -4.485], [-3.495, 2.872, -4.484], [-5.754, 4.271, -4.647], [-3.318, 5.828, -4.653], [-5.882, -1.472, -4.652], [-0.728, 4.191, -4.516], [-5.758, 1.588, -4.517], [-0.99, 7.168, -4.516], [-2.492, 1.439, -3.657], [-4.984, -2.878, -3.657], [0.0, 5.755, -3.657], [0.0, 2.878, -3.064], [-2.492, -1.439, -3.064], [-4.984, 2.878, -3.064], [-6.72, 0.128, -2.24], [-1.736, 2.75, -2.24], [-6.498, -2.878, -2.24], [-1.736, 0.128, -2.24], [-4.228, -1.567, -2.24], [-1.513, 5.755, -2.24], [-4.228, 4.445, -2.24], [-6.72, 2.75, -2.24], [-4.005, 1.439, -2.24], [-4.984, 0.0, -1.417], [-7.476, -4.316, -1.417], [-2.492, 4.316, -1.417], [-2.492, 1.439, -0.823], [-4.984, 5.755, -0.823], [-7.476, 1.439, -0.823], [-0.757, 1.311, 0.0], [-5.741, -1.311, 0.0], [-0.979, 4.316, 0.0], [-3.249, 5.627, 0.0], [-0.757, 7.322, 0.0], [-3.471, 0.0, 0.0], [-5.741, 1.311, 0.0], [-3.249, 3.006, 0.0], [-5.963, 4.316, 0.0], [0.0, 2.878, 0.823], [-2.492, -1.439, 0.823], [-4.984, 2.878, 0.823], [-4.984, 0.0, 1.417], [-7.476, -4.316, 1.417], [-2.492, 4.316, 1.417], [-4.228, 1.567, 2.24], [-6.72, -0.128, 2.24], [-4.005, -1.439, 2.24], [-6.72, -2.75, 2.24], [-1.736, -0.128, 2.24], [-6.498, 2.878, 2.24], [-1.736, 5.884, 2.24], [-4.228, 4.188, 2.24], [-1.513, 2.878, 2.24], [-2.492, 1.439, 3.064], [-4.984, -2.878, 3.064], [0.0, 5.755, 3.064], [0.0, 2.878, 3.657], [-2.492, -1.439, 3.657], [-4.984, 2.878, 3.657], [-5.733, -1.565, 4.493], [-3.243, 0.122, 4.489], [-5.962, 1.437, 4.476], [-0.765, 7.067, 4.489], [-5.742, 4.446, 4.476], [-0.982, 1.434, 4.494], [-3.246, 2.753, 4.476], [-0.759, 4.452, 4.494], [-3.467, 5.764, 4.489], [-4.971, 0.017, 5.308], [-7.468, -4.333, 5.308], [-2.51, 4.321, 5.31], [-2.508, 1.463, 5.897], [-4.992, -2.9, 5.896], [0.027, 5.763, 5.897], [-1.711, 3.04, 6.716], [-6.482, -0.03, 6.714], [-6.755, -2.998, 6.714], [-4.011, 4.342, 6.735], [-6.732, 2.993, 6.734], [-4.205, 1.312, 6.734], [-1.708, 5.647, 6.775], [-4.225, -1.338, 6.772], [-1.537, 0.02, 6.773], [-7.473, -1.435, 7.502], [-2.49, 7.2, 7.547], [-4.982, 2.883, 7.694], [-2.377, 4.361, 8.143], [-0.086, 0.084, 8.14], [-5.006, -0.109, 8.138], [-3.437, 3.075, 8.934], [-5.92, 4.125, 8.935], [-5.588, 1.45, 8.935], [-0.596, 4.304, 9.031], [-0.924, 1.659, 9.029], [-5.949, -1.623, 9.022], [-3.21, 5.877, 9.063], [-0.983, 7.239, 9.057], [-3.276, -0.146, 9.052], [-4.946, 5.456, 9.668], [-2.774, 1.565, 9.667], [-7.226, 1.637, 9.67], [-7.474, -1.427, 10.321], [-2.494, 7.204, 10.402], [-3.365, 1.629, 11.437], [-4.714, 4.91, 11.441], [-6.87, 2.121, 11.441], [-1.28, 3.936, 11.589], [-5.945, -0.849, 11.577], [-0.271, 1.244, 11.587], [-3.172, 3.496, 12.743], [-5.348, 0.982, 12.744], [-6.44, 4.115, 12.734], [-4.358, -2.07, 12.843], [-2.104, 0.472, 12.838], [-1.022, 5.875, 12.838], [0.001, 2.865, 13.029], [-4.987, 2.868, 13.943], [-2.864, 5.326, 13.982], [-3.918, -0.193, 13.993], [-0.696, 7.798, 13.984], [-6.019, -2.718, 14.085], [-1.841, 2.244, 14.077], [-7.102, 0.46, 14.078], [-3.575, 1.639, 15.493], [-4.626, 4.702, 15.492], [-6.751, 2.266, 15.49], [-2.494, -1.446, 15.493], [-5.683, -0.823, 15.548], [-0.353, 0.999, 15.546], [-1.442, 4.109, 15.551], [0.001, 2.87, 16.823], [-1.07, 5.958, 16.818], [-3.205, 3.483, 16.824], [-5.344, 1.024, 16.82], [-2.144, 0.397, 16.82], [-4.264, -2.07, 16.821], [-6.407, 4.1, 16.82], [-2.855, 5.338, 18.196], [-3.913, -0.216, 18.203], [-6.049, -2.684, 18.21], [-0.711, 7.801, 18.2], [-4.984, 2.868, 18.204], [-7.118, 0.409, 18.202], [-1.784, 2.242, 18.208], [-1.421, 4.097, 19.581], [-2.497, -1.452, 19.59], [-4.633, 4.724, 19.589], [-6.756, 2.251, 19.593], [-3.56, 1.628, 19.59], [-5.693, -0.833, 19.587], [-0.358, 1.006, 19.592]]}}, {"contact_face": "(111)", "contact_strains_percent": [-2.1, -2.1], "area_angstrom2": 64.5, "formula": "C28Ga60O99Zr35", "electron_barrier_eV": 0.06, "hole_barrier_eV": 4.56, "interface_energy_J_per_m2": -2.63, "rough_electron_barriers_at_the_semiconductors_upper_and_lower_faces_from_the_field_in_its_middle_eV": [-0.09, 0.21], "k_mesh": [4, 4, 1], "largest_force_eV_per_angstrom": 0.039, "relaxation_settled": true, "thickest_mixed_layer_angstrom": 0.0, "contact_atoms": 63, "contact_atoms_over_3.6_angstrom_from_the_semiconductors": 35, "structure_from_the_learned_potential": {"lattice_angstrom": [[0.0, 8.633, 0.0], [-7.476, -4.317, 0.0], [-1.088, -0.004, 36.853]], "species": ["Zr", "Zr", "Zr", "Zr", "Zr", "Zr", "Zr", "C", "C", "C", "C", "C", "C", "C", "Zr", "Zr", "Zr", "Zr", "Zr", "Zr", "Zr", "O", "O", "O", "O", "O", "O", "O", "O", "O", "Ga", "Ga", "Ga", "Ga", "Ga", "Ga", "O", "O", "O", "O", "O", "O", "O", "O", "O", "Ga", "Ga", "Ga", "Ga", "Ga", "Ga", "O", "O", "O", "O", "O", "O", "O", "O", "O", "Ga", "Ga", "Ga", "Ga", "Ga", "Ga", "O", "O", "O", "O", "O", "O", "O", "O", "O", "Ga", "Ga", "Ga", "Ga", "Ga", "Ga", "O", "O", "O", "O", "O", "O", "O", "O", "O", "Ga", "Ga", "Ga", "Ga", "Ga", "Ga", "O", "O", "O", "O", "O", "O", "O", "O", "O", "Ga", "Ga", "Ga", "Ga", "Ga", "Ga", "O", "O", "O", "O", "O", "O", "O", "O", "O", "Ga", "Ga", "Ga", "Ga", "Ga", "Ga", "O", "O", "O", "O", "O", "O", "O", "O", "O", "Ga", "Ga", "Ga", "Ga", "Ga", "Ga", "O", "O", "O", "O", "O", "O", "O", "O", "O", "Ga", "Ga", "Ga", "Ga", "Ga", "Ga", "O", "O", "O", "O", "O", "O", "O", "O", "O", "Ga", "Ga", "Ga", "Ga", "Ga", "Ga", "O", "O", "O", "O", "O", "O", "O", "O", "O", "Zr", "Zr", "Zr", "Zr", "Zr", "Zr", "Zr", "C", "C", "C", "C", "C", "C", "C", "Zr", "Zr", "Zr", "Zr", "Zr", "Zr", "Zr", "C", "C", "C", "C", "C", "C", "C", "Zr", "Zr", "Zr", "Zr", "Zr", "Zr", "Zr", "C", "C", "C", "C", "C", "C", "C"], "cartesian_positions_angstrom": [[-0.149, 2.876, -15.712], [-3.37, 3.495, -15.708], [-1.226, 5.971, -15.691], [-4.405, -2.053, -15.687], [-5.482, 1.026, -15.68], [-2.293, 0.392, -15.678], [-6.559, 4.103, -15.672], [-3.726, 1.641, -14.309], [-6.904, 2.251, -14.222], [-4.79, 4.729, -14.216], [-1.607, 4.078, -14.209], [-5.82, -0.789, -14.206], [-0.503, 1.004, -14.135], [-2.612, -1.437, -14.132], [-1.978, 2.24, -13.082], [-7.325, 0.42, -13.048], [-6.154, -2.611, -13.024], [-5.09, 2.87, -12.952], [-3.03, 5.345, -12.881], [-0.815, 7.741, -12.866], [-4.032, -0.179, -12.872], [-4.292, -1.916, -11.745], [-1.327, 5.853, -11.696], [-3.991, 1.563, -11.539], [-4.264, 4.165, -11.353], [-6.501, 2.732, -11.338], [-2.115, -0.196, -11.315], [-6.62, -0.154, -11.218], [-1.49, 2.763, -11.203], [-6.703, -2.938, -11.109], [-7.385, 1.372, -10.283], [-4.986, 5.662, -10.267], [-2.503, 1.453, -10.255], [-7.439, -1.503, -9.974], [-4.984, 2.892, -9.91], [-2.417, -1.355, -9.772], [-3.33, 5.762, -9.219], [-0.709, 7.079, -9.067], [-0.715, 4.416, -9.022], [-3.292, 0.118, -9.006], [-5.894, 1.451, -9.009], [-3.283, 2.758, -9.017], [-5.703, -1.61, -8.984], [-0.987, 1.413, -8.967], [-5.685, 4.396, -8.935], [-2.466, 4.32, -8.2], [-7.457, 4.318, -8.143], [-4.999, -0.02, -8.142], [-7.463, 1.422, -7.509], [-2.477, 1.441, -7.487], [-5.029, -2.873, -7.468], [-1.741, 5.641, -6.802], [-3.986, 4.331, -6.79], [-4.206, -1.324, -6.77], [-6.715, 3.002, -6.765], [-1.514, -0.029, -6.76], [-6.484, -0.017, -6.756], [-1.729, 3.026, -6.764], [-4.225, 1.307, -6.747], [-6.752, -3.01, -6.733], [-0.008, 2.884, -5.882], [-2.49, -1.449, -5.891], [-4.976, 2.882, -5.906], [-4.978, 0.008, -5.288], [-7.481, -4.322, -5.289], [-2.495, 4.316, -5.317], [-3.242, -0.128, -4.508], [-0.766, 1.569, -4.51], [-3.469, 2.874, -4.521], [-5.732, 4.194, -4.523], [-3.253, 5.881, -4.519], [-5.958, -1.443, -4.515], [-0.755, 4.198, -4.521], [-5.749, 1.574, -4.512], [-0.977, 7.182, -4.513], [-2.492, 1.439, -3.657], [-4.984, -2.878, -3.657], [0.0, 5.755, -3.657], [0.0, 2.878, -3.064], [-2.492, -1.439, -3.064], [-4.984, 2.878, -3.064], [-6.72, 0.128, -2.24], [-1.736, 2.75, -2.24], [-6.498, -2.878, -2.24], [-1.736, 0.128, -2.24], [-4.228, -1.567, -2.24], [-1.513, 5.755, -2.24], [-4.228, 4.445, -2.24], [-6.72, 2.75, -2.24], [-4.005, 1.439, -2.24], [-4.984, 0.0, -1.417], [-7.476, -4.316, -1.417], [-2.492, 4.316, -1.417], [-2.492, 1.439, -0.823], [-4.984, 5.755, -0.823], [-7.476, 1.439, -0.823], [-0.757, 1.311, 0.0], [-5.741, -1.311, 0.0], [-0.979, 4.316, 0.0], [-3.249, 5.627, 0.0], [-0.757, 7.322, 0.0], [-3.471, 0.0, 0.0], [-5.741, 1.311, 0.0], [-3.249, 3.006, 0.0], [-5.963, 4.316, 0.0], [0.0, 2.878, 0.823], [-2.492, -1.439, 0.823], [-4.984, 2.878, 0.823], [-4.984, 0.0, 1.417], [-7.476, -4.316, 1.417], [-2.492, 4.316, 1.417], [-4.228, 1.567, 2.24], [-6.72, -0.128, 2.24], [-4.005, -1.439, 2.24], [-6.72, -2.75, 2.24], [-1.736, -0.128, 2.24], [-6.498, 2.878, 2.24], [-1.736, 5.884, 2.24], [-4.228, 4.188, 2.24], [-1.513, 2.878, 2.24], [-2.492, 1.439, 3.064], [-4.984, -2.878, 3.064], [0.0, 5.755, 3.064], [0.0, 2.878, 3.657], [-2.492, -1.439, 3.657], [-4.984, 2.878, 3.657], [-5.746, -1.564, 4.533], [-3.252, 0.118, 4.526], [-5.957, 1.444, 4.53], [-0.762, 7.06, 4.515], [-5.734, 4.445, 4.52], [-0.975, 1.446, 4.517], [-3.263, 2.747, 4.516], [-0.742, 4.436, 4.521], [-3.47, 5.768, 4.519], [-4.987, 0.0, 5.328], [-7.475, -4.32, 5.286], [-2.49, 4.32, 5.278], [-2.511, 1.425, 5.884], [-4.982, -2.858, 5.896], [0.018, 5.752, 5.898], [-1.783, 2.997, 6.73], [-1.72, 5.616, 6.739], [-1.511, 0.014, 6.752], [-6.715, 3.009, 6.764], [-4.23, 1.294, 6.789], [-6.704, -2.992, 6.782], [-4.016, 4.351, 6.777], [-6.473, -0.01, 6.801], [-4.221, -1.313, 6.819], [-0.054, 2.877, 7.466], [-4.974, 2.879, 7.494], [-2.455, 7.187, 7.5], [-2.493, 4.306, 8.123], [-0.012, 0.028, 8.142], [-4.968, -0.003, 8.221], [-0.733, 4.173, 8.889], [-0.934, 7.216, 8.977], [-3.528, 2.92, 8.996], [-0.763, 1.571, 8.999], [-3.158, 5.914, 9.019], [-5.789, 4.214, 9.059], [-5.813, 1.557, 9.085], [-3.254, -0.008, 9.109], [-5.834, -1.491, 9.185], [-4.839, 5.686, 9.766], [-0.086, 5.662, 9.844], [-2.492, 1.569, 10.006], [-7.467, -1.46, 10.269], [-5.048, 2.883, 10.278], [-2.417, -1.295, 10.296], [-1.73, 2.962, 11.081], [-6.802, 0.049, 11.24], [-1.355, 6.034, 11.234], [-4.41, 4.729, 11.339], [-1.79, 0.165, 11.384], [-3.99, 1.776, 11.438], [-3.86, -1.402, 11.651], [-6.345, 2.886, 11.722], [-7.027, -2.67, 11.747], [-0.185, 8.472, 12.84], [-3.383, 0.363, 12.949], [-6.603, 1.095, 12.987], [-5.462, -2.08, 12.987], [-2.396, 5.96, 13.013], [-1.162, 2.858, 13.018], [-4.467, 3.453, 13.025], [-0.577, 6.59, 14.174], [-2.654, 4.093, 14.168], [-1.613, 1.039, 14.184], [-5.868, 4.717, 14.201], [-6.892, -0.826, 14.223], [-4.821, 1.614, 14.248], [-3.715, -1.443, 14.349], [-1.952, -0.825, 15.685], [-5.15, -0.213, 15.691], [-0.877, 4.728, 15.699], [-3.021, 2.246, 15.698], [-7.284, -2.686, 15.706], [-6.232, 2.88, 15.709], [-4.093, 5.342, 15.721], [-6.591, 1.028, 17.041], [-5.518, -2.073, 17.048], [-4.45, 3.478, 17.037], [-1.235, 2.872, 17.028], [-0.163, 8.425, 17.04], [-3.367, 0.412, 17.049], [-2.304, 5.948, 17.038], [-2.665, 4.102, 18.428], [-1.591, 1.022, 18.434], [-0.53, 6.571, 18.433], [-4.799, 1.636, 18.431], [-3.728, -1.442, 18.432], [-6.933, -0.824, 18.431], [-5.869, 4.724, 18.435], [-0.898, 4.712, 19.825], [-7.285, -2.675, 19.838], [-6.23, 2.875, 19.815], [-3.012, 2.247, 19.825], [-1.951, -0.836, 19.833], [-5.147, -0.222, 19.825], [-4.084, 5.345, 19.826]]}, "structure_relaxed_in_r2scan": {"lattice_angstrom": [[0.0, 8.633, 0.0], [-7.476, -4.317, 0.0], [-1.11, -0.058, 36.681]], "species": ["Zr", "Zr", "Zr", "Zr", "Zr", "Zr", "Zr", "C", "C", "C", "C", "C", "C", "C", "Zr", "Zr", "Zr", "Zr", "Zr", "Zr", "Zr", "O", "O", "O", "O", "O", "O", "O", "O", "O", "Ga", "Ga", "Ga", "Ga", "Ga", "Ga", "O", "O", "O", "O", "O", "O", "O", "O", "O", "Ga", "Ga", "Ga", "Ga", "Ga", "Ga", "O", "O", "O", "O", "O", "O", "O", "O", "O", "Ga", "Ga", "Ga", "Ga", "Ga", "Ga", "O", "O", "O", "O", "O", "O", "O", "O", "O", "Ga", "Ga", "Ga", "Ga", "Ga", "Ga", "O", "O", "O", "O", "O", "O", "O", "O", "O", "Ga", "Ga", "Ga", "Ga", "Ga", "Ga", "O", "O", "O", "O", "O", "O", "O", "O", "O", "Ga", "Ga", "Ga", "Ga", "Ga", "Ga", "O", "O", "O", "O", "O", "O", "O", "O", "O", "Ga", "Ga", "Ga", "Ga", "Ga", "Ga", "O", "O", "O", "O", "O", "O", "O", "O", "O", "Ga", "Ga", "Ga", "Ga", "Ga", "Ga", "O", "O", "O", "O", "O", "O", "O", "O", "O", "Ga", "Ga", "Ga", "Ga", "Ga", "Ga", "O", "O", "O", "O", "O", "O", "O", "O", "O", "Ga", "Ga", "Ga", "Ga", "Ga", "Ga", "O", "O", "O", "O", "O", "O", "O", "O", "O", "Zr", "Zr", "Zr", "Zr", "Zr", "Zr", "Zr", "C", "C", "C", "C", "C", "C", "C", "Zr", "Zr", "Zr", "Zr", "Zr", "Zr", "Zr", "C", "C", "C", "C", "C", "C", "C", "Zr", "Zr", "Zr", "Zr", "Zr", "Zr", "Zr", "C", "C", "C", "C", "C", "C", "C"], "cartesian_positions_angstrom": [[-0.135, 2.915, -15.664], [-3.354, 3.526, -15.664], [-1.217, 6.007, -15.653], [-4.4, -2.013, -15.648], [-5.471, 1.066, -15.64], [-2.276, 0.432, -15.634], [-6.541, 4.14, -15.635], [-3.713, 1.688, -14.214], [-6.896, 2.29, -14.161], [-4.785, 4.774, -14.161], [-1.577, 4.131, -14.158], [-5.804, -0.766, -14.142], [-0.504, 1.054, -14.101], [-2.606, -1.398, -14.078], [-1.947, 2.288, -13.04], [-7.31, 0.46, -13.012], [-6.146, -2.588, -12.987], [-5.082, 2.907, -12.928], [-3.02, 5.386, -12.866], [-0.807, 7.784, -12.856], [-4.032, -0.148, -12.846], [-4.294, -1.882, -11.69], [-1.341, 5.891, -11.634], [-4.046, 1.575, -11.418], [-4.266, 4.189, -11.298], [-6.498, 2.732, -11.275], [-2.106, -0.183, -11.246], [-6.656, -0.148, -11.14], [-1.528, 2.778, -11.112], [-6.718, -2.922, -11.046], [-7.397, 1.381, -10.265], [-4.998, 5.656, -10.261], [-2.515, 1.445, -10.231], [-7.452, -1.496, -9.965], [-4.977, 2.864, -9.948], [-2.426, -1.368, -9.776], [-3.364, 5.782, -9.127], [-0.734, 7.07, -8.997], [-0.73, 4.43, -8.955], [-3.279, 0.105, -8.932], [-5.913, 1.458, -8.94], [-3.298, 2.742, -8.945], [-5.713, -1.61, -8.926], [-0.992, 1.416, -8.9], [-5.675, 4.385, -8.895], [-2.48, 4.309, -8.203], [-7.446, 4.315, -8.156], [-5.006, -0.018, -8.142], [-7.471, 1.421, -7.514], [-2.479, 1.435, -7.487], [-5.02, -2.872, -7.488], [-1.739, 5.632, -6.741], [-3.988, 4.339, -6.74], [-4.22, -1.327, -6.713], [-6.724, 2.998, -6.718], [-1.515, -0.02, -6.702], [-6.489, -0.008, -6.709], [-1.736, 3.017, -6.714], [-4.22, 1.302, -6.694], [-6.736, -3.016, -6.693], [-0.006, 2.878, -5.889], [-2.492, -1.449, -5.89], [-4.977, 2.883, -5.913], [-4.98, 0.007, -5.295], [-7.483, -4.324, -5.302], [-2.491, 4.317, -5.322], [-3.25, -0.132, -4.469], [-0.759, 1.566, -4.476], [-3.471, 2.881, -4.485], [-5.738, 4.188, -4.487], [-3.247, 5.88, -4.483], [-5.961, -1.438, -4.478], [-0.758, 4.191, -4.483], [-5.743, 1.572, -4.477], [-0.979, 7.188, -4.474], [-2.492, 1.439, -3.657], [-4.984, -2.878, -3.657], [0.0, 5.755, -3.657], [0.0, 2.878, -3.064], [-2.492, -1.439, -3.064], [-4.984, 2.878, -3.064], [-6.72, 0.128, -2.24], [-1.736, 2.75, -2.24], [-6.498, -2.878, -2.24], [-1.736, 0.128, -2.24], [-4.228, -1.567, -2.24], [-1.513, 5.755, -2.24], [-4.228, 4.445, -2.24], [-6.72, 2.75, -2.24], [-4.005, 1.439, -2.24], [-4.984, 0.0, -1.417], [-7.476, -4.316, -1.417], [-2.492, 4.316, -1.417], [-2.492, 1.439, -0.823], [-4.984, 5.755, -0.823], [-7.476, 1.439, -0.823], [-0.757, 1.311, 0.0], [-5.741, -1.311, 0.0], [-0.979, 4.316, 0.0], [-3.249, 5.627, 0.0], [-0.757, 7.322, 0.0], [-3.471, 0.0, 0.0], [-5.741, 1.311, 0.0], [-3.249, 3.006, 0.0], [-5.963, 4.316, 0.0], [0.0, 2.878, 0.823], [-2.492, -1.439, 0.823], [-4.984, 2.878, 0.823], [-4.984, 0.0, 1.417], [-7.476, -4.316, 1.417], [-2.492, 4.316, 1.417], [-4.228, 1.567, 2.24], [-6.72, -0.128, 2.24], [-4.005, -1.439, 2.24], [-6.72, -2.75, 2.24], [-1.736, -0.128, 2.24], [-6.498, 2.878, 2.24], [-1.736, 5.884, 2.24], [-4.228, 4.188, 2.24], [-1.513, 2.878, 2.24], [-2.492, 1.439, 3.064], [-4.984, -2.878, 3.064], [0.0, 5.755, 3.064], [0.0, 2.878, 3.657], [-2.492, -1.439, 3.657], [-4.984, 2.878, 3.657], [-5.739, -1.562, 4.493], [-3.255, 0.127, 4.488], [-5.961, 1.436, 4.492], [-0.755, 7.065, 4.475], [-5.741, 4.449, 4.477], [-0.977, 1.439, 4.476], [-3.255, 2.75, 4.478], [-0.748, 4.443, 4.483], [-3.472, 5.762, 4.479], [-4.985, 0.0, 5.335], [-7.474, -4.319, 5.293], [-2.491, 4.322, 5.289], [-2.509, 1.431, 5.89], [-4.98, -2.859, 5.896], [0.015, 5.754, 5.904], [-1.763, 3.005, 6.682], [-1.732, 5.631, 6.688], [-1.509, 0.011, 6.704], [-6.706, 3.016, 6.709], [-4.238, 1.304, 6.736], [-6.714, -2.99, 6.72], [-4.009, 4.338, 6.715], [-6.475, -0.011, 6.753], [-4.217, -1.303, 6.754], [-0.044, 2.874, 7.48], [-4.977, 2.886, 7.506], [-2.461, 7.2, 7.508], [-2.489, 4.307, 8.128], [-0.005, 0.031, 8.142], [-4.971, 0.01, 8.222], [-0.723, 4.194, 8.83], [-0.93, 7.213, 8.926], [-3.511, 2.903, 8.925], [-0.758, 1.582, 8.941], [-3.184, 5.916, 8.938], [-5.767, 4.232, 8.981], [-5.801, 1.587, 9.012], [-3.238, -0.038, 9.023], [-5.856, -1.498, 9.093], [-4.835, 5.722, 9.787], [-0.065, 5.66, 9.844], [-2.504, 1.556, 10.008], [-7.467, -1.456, 10.261], [-5.029, 2.92, 10.266], [-2.421, -1.314, 10.279], [-1.715, 2.957, 11.018], [-6.778, 0.066, 11.147], [-1.38, 6.007, 11.164], [-4.398, 4.603, 11.215], [-1.806, 0.155, 11.32], [-3.999, 1.739, 11.35], [-3.91, -1.486, 11.536], [-6.367, 2.852, 11.674], [-6.997, -2.69, 11.677], [-0.174, 8.454, 12.821], [-3.393, 0.335, 12.918], [-6.608, 1.078, 12.957], [-5.488, -2.086, 12.981], [-2.4, 5.931, 12.985], [-1.195, 2.826, 12.999], [-4.466, 3.426, 12.995], [-0.577, 6.56, 14.12], [-2.664, 4.085, 14.135], [-1.626, 1.016, 14.14], [-5.875, 4.7, 14.143], [-6.92, -0.866, 14.171], [-4.83, 1.591, 14.173], [-3.717, -1.457, 14.269], [-1.963, -0.845, 15.656], [-5.158, -0.228, 15.662], [-0.89, 4.712, 15.659], [-3.026, 2.22, 15.66], [-7.294, -2.7, 15.675], [-6.238, 2.86, 15.672], [-4.1, 5.322, 15.681], [-6.592, 1.01, 16.962], [-5.525, -2.082, 16.968], [-4.458, 3.463, 16.964], [-1.245, 2.851, 16.955], [-0.179, 8.402, 16.954], [-3.379, 0.389, 16.975], [-2.314, 5.934, 16.969], [-2.673, 4.083, 18.344], [-1.6, 1.004, 18.353], [-0.541, 6.553, 18.349], [-4.807, 1.618, 18.345], [-3.739, -1.459, 18.353], [-6.947, -0.842, 18.349], [-5.877, 4.704, 18.353], [-0.897, 4.705, 19.735], [-7.297, -2.696, 19.741], [-6.238, 2.857, 19.728], [-3.03, 2.237, 19.736], [-1.96, -0.845, 19.74], [-5.16, -0.231, 19.737], [-4.093, 5.329, 19.741]]}}], "notes_on_the_results": {"notes": ["in cells 1 and 2 the two interfaces together hold much more O than the semiconductor's formula gives, as the search could add and remove atoms; a real contact with less O to draw on could have another barrier", "at electron barriers under 0.27 eV the Fermi level is inside r²SCAN's own conduction band, whose electrons may hold the barrier up", "a negative interface energy may mean that the two crystals gain by reacting, or may come from where a free chemical potential was put in its range. The barrier is that of the arrangements found, and another search could give a different one", "the search could add or remove atoms at the chemical potentials given, as if from a reservoir, and the interface energy includes what that gained; had the two crystals been their only source, with pure elements left over, the same cells would give 0.26 J/m², or less if those elements reacted in turn"]}, "run_times": ["structure search with the learned potential PET-MAD, 2 runs (215 to 222 atoms): 754 to 1,227 s each on 16 vCPUs (AMD EPYC, Intel Xeon).", "r²SCAN relaxation in our DFT code, 2 runs (215 to 222 atoms): 275 to 794 s each on 16 vCPUs (Intel Xeon).", "r²SCAN single point in our DFT code (215 atoms): 1,554 s on 16 vCPUs (AMD EPYC).", "r²SCAN single point in our DFT code (222 atoms): 364 s on 16 vCPUs (AMD EPYC)."]}